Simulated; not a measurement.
{"formula": "RbNa2Mn3(P2O7)2Cl", "space_group": "C2/c", "property": "relaxed structure and formation energy", "method": {"name": "r²SCAN+U (U = 1.7 eV on Mn)", "program": "dft", "known_error": "On oxides and halides with a U in our tests, it missed measured formation enthalpies by 0.03 eV per atom and volumes by 1% on average. Its competing phases and elements may have used any of our builds. Put on one zero, their energies agreed within 0.13 meV per atom in nine of ten, but about one magnetic run in fifty ended in another state."}, "notes": ["A learned potential took the relaxation's first steps, and DFT finished it. No distortion of lower symmetry was looked for, except any that an order of spins or orbitals brings, so the crystal may be unstable against one.", "The hull is built from a list of measured and predicted phases of these elements, in the same method. Most of those were relaxed by a learned potential and then loosely by DFT, which in a few left the potential's cell as it was.", "The energies of the metals with a U, and of O₂, F₂ and Cl₂, each have a shift that is fitted to measured formation enthalpies.", "A label such as Mn1 counts that element's sites, in the structure's order.", "Our list of phases has no other structure of this formula, so none was compared.", "Its gap is called direct or indirect in the zone of the magnetic cell, which is twice as large as the crystal's primitive cell and folds its bands.", "In our tests on oxides of divalent Mn or Ni, the gap in r²SCAN with a U was mostly too narrow, by up to 1.8 eV.", "r²SCAN+U can choose the wrong magnetic order, or give one to a crystal that really has none."], "values": {"formation_energy_eV_per_atom": -2.464, "energy_above_hull_meV_per_atom": 0, "band_gap_eV": 4.19, "gap_is_direct": false, "least_direct_gap_eV": 4.21, "density_g_per_cm3": 3.37, "volume_Å3_per_atom": 13.38, "magnetic_order": "antiferromagnetic", "kind_of_order_is_decided_in_this_method": true, "net_moment_μB_per_formula_unit": 0.0, "dimensions_of_bonding": 3, "is_polar": false, "nearest_neighbours_Å": {"P–O": 1.51, "Mn–O": 2.03, "Na–O": 2.33, "Mn–Cl": 2.56, "Rb–O": 3.13}, "neighbours": {"Rb": "12 O at 3.13 to 3.66 Å and 2 Cl at 3.47 Å [2 more O at 3.80 Å]", "Na": "6 O at 2.33 to 2.68 Å [distorted NaO₆ trigonal prism; 1 more O at 3.07 Å]", "Mn1": "4 O (2 at 2.03 and 2 at 2.31 Å, the nearest two 164° apart) and 2 Cl at 2.56 and 2.68 Å [MnO₄Cl₂ octahedron, uneven bonds, angles 80 to 100°]", "Mn2": "5 O at 2.10 to 2.21 Å and 1 Cl at 2.92 Å [MnO₅Cl octahedron, angles 74 to 102°]", "P1 and P2": "4 O at 1.51 to 1.62 Å", "O1": "1 P at 1.51 Å, 1 Mn at 2.03 Å (P–O–Mn 129°) and 2 Rb at 3.16 Å", "O2": "2 P at 1.62 Å (132° apart) and 2 Rb at 3.13 and 3.52 Å", "O3": "1 P at 1.53 Å and 2 Mn at 2.21 and 2.31 Å", "O4": "1 P at 1.52 Å, 1 Mn at 2.21 Å, 2 Na at 2.33 and 2.68 Å and 1 Rb at 3.35 Å", "O5": "1 P at 1.52 Å, 1 Mn at 2.15 Å (P–O–Mn 129°), 1 Na at 2.43 Å and 1 Rb at 3.66 Å", "O6": "1 P at 1.53 Å, 1 Mn at 2.18 Å and 2 Na at 2.43 and 2.50 Å", "O7": "1 P at 1.51 Å, 1 Mn at 2.10 Å and 1 Na at 2.34 Å", "Cl": "4 Mn (1 at 2.56, 1 at 2.68 and 2 at 2.92 Å) and 2 Rb at 3.47 Å"}, "shortest_distances_of_other_pairs_Å": {"Na–Na": 3.49, "Na–Mn": 3.51, "Rb–P": 3.57, "Mn–Mn": 3.69}, "lowest_mixture_of_other_formulas": [{"formula": "NaMn6(P3O10)(P2O7)2", "space_group": "P2_1/m", "share_of_atoms": 0.507, "formation_energy_eV_per_atom": -2.466, "structure_is_from": "the Materials Project"}, {"formula": "NaMnPO4", "space_group": "Pnma", "share_of_atoms": 0.28, "formation_energy_eV_per_atom": -2.485, "structure_is_from": "the Materials Project"}, {"formula": "NaPO3", "space_group": "P-1", "share_of_atoms": 0.133, "formation_energy_eV_per_atom": -2.496, "structure_is_from": "the Materials Project"}, {"formula": "RbCl", "space_group": "Fm-3m", "share_of_atoms": 0.08, "formation_energy_eV_per_atom": -2.213, "structure_is_from": "the Materials Project"}], "energy_above_that_mixture_meV_per_atom": -8}, "measured": ["Measured at an unlisted temperature: a = 21.152 Å, b = 5.240 Å, c = 13.853 Å and β = 119.45° (Gao et al., Inorganic Chemistry, 2014; COD 4341740). The relaxed volume is 0.1% larger. In the measured cell, the relaxed fractional coordinates put every atom within 0.04 Å of its measured place.", "Measured: volume 13.37 Å³/atom (293 K, diffraction)."], "structure": {"cell": {"a": 21.173, "b": 5.243, "c": 13.857, "beta": 119.55}, "sites": [["Rb", "4a", 0, 0, 0], ["Na", "8f", 0.2208, 0.0269, 0.1544], ["Mn", "4e", 0, 0.5522, 0.25], ["Mn", "8f", 0.1565, 0.0126, 0.8443], ["P", "8f", 0.1184, 0.4948, 0.6702], ["P", "8f", 0.1581, 0.4848, 0.4932], ["O", "8f", 0.0405, 0.5005, 0.6457], ["O", "8f", 0.1076, 0.4525, 0.0478], ["O", "8f", 0.1189, 0.3713, 0.8832], ["O", "8f", 0.1547, 0.2359, 0.7076], ["O", "8f", 0.1585, 0.1976, 0.4786], ["O", "8f", 0.1664, 0.2907, 0.2447], ["O", "8f", 0.2317, 0.4052, 0.0735], ["Cl", "4e", 0, 0.0403, 0.25]], "relaxed_in": "r²SCAN+U (U = 1.7 eV on Mn)", "before_relaxation": {"source": "a measured one from the Crystallography Open Database", "space_group": "C2/c", "cell": {"a": 21.152, "b": 5.24, "c": 13.853, "beta": 119.45}, "sites": [["Rb", "4a", 0, 0, 0], ["Na", "8f", 0.2204, 0.0252, 0.1533], ["Mn", "4e", 0, 0.5522, 0.25], ["Mn", "8f", 0.1567, 0.0141, 0.8447], ["P", "8f", 0.1184, 0.4953, 0.6706], ["P", "8f", 0.1574, 0.484, 0.493], ["O", "8f", 0.0408, 0.4953, 0.6459], ["O", "8f", 0.1079, 0.4536, 0.0487], ["O", "8f", 0.1183, 0.3705, 0.884], ["O", "8f", 0.1561, 0.2404, 0.7098], ["O", "8f", 0.1568, 0.1981, 0.4771], ["O", "8f", 0.1645, 0.2875, 0.2435], ["O", "8f", 0.2311, 0.4096, 0.0724], ["Cl", "4e", 0, 0.0421, 0.25]]}}, "notes_on_the_results": {"notes": ["Through its 6 O, Na shares edges with 2 Na, 2 Mn and 1 P, and corners with 2 Mn and 4 P. Through its 4 O and 2 Cl, Mn1 shares edges with 2 Mn, and corners with 4 Mn (Mn–Cl–Mn 95 to 180°) and 4 P. Through its 5 O and 1 Cl, Mn2 shares edges with 2 Na and 1 Mn, and corners with 2 Na, 2 Mn (Mn–Cl–Mn 95 to 169°) and 5 P. Through its 4 O, P1 shares an edge with 1 Na, and corners with 2 Na, 3 Mn and 1 P (P–O–P 132°). Through its 4 O, P2 shares corners with 2 Na, 4 Mn and 1 P (P–O–P 132°). That count leaves out Rb.", "The formation energy is relative to bcc Rb, bcc Na, Mn's fitted energy, black P (measured enthalpies usually start from red P or else from white P, which lies higher), O₂'s fitted energy and Cl₂'s fitted energy.", "The relaxed crystal is itself among the listed phases, one from the Materials Project, and the Materials Project or the COD lists a sample in its space group.", "Occupations of the d shells' natural orbitals, out of 1 for each spin, with U = 1.7 eV on Mn: Mn1, majority 1.00 × 3, 0.99, 0.98 and minority 0.10, 0.06, 0.04, 0.02 × 2; Mn2, majority 1.00 × 3, 0.99 × 2 and minority 0.08, 0.07, 0.02 × 3."]}, "run_times": {"relaxation_and_ground_state": ["The learned potential PET-OMat, first guess at the structure, which DFT may not use (50 atoms): 14 s on 4 vCPUs (AMD EPYC).", "r²SCAN+U single point, 31 runs (spin-polarised): from 11 s (50 atoms, 24 k-points, light settings) to 2.7 min (100 atoms, 40 k-points) on 16 vCPUs, summing to 17 min.", "r²SCAN+U relaxation (50 atoms, 24 k-points, spin-polarised, 7 steps): 36 s on 16 vCPUs (AMD EPYC).", "r²SCAN+U single point with band energies, 2 runs (100 atoms, 40 k-points, spin-polarised): 4.3 min (bands at 14 k-points) and 8.5 min (bands at 53 k-points) on 16 vCPUs (AMD EPYC).", "Together these used 8.1 vCPU-hours."]}}